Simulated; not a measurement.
{"formula": "Pd4Ag3Te", "space_group": "I4/mmm", "property": "electric field gradients and quadrupole couplings", "method": {"name": "r²SCAN", "program": "our DFT code", "known_error": "In our tests on 74 crystals, 83 quadrupole couplings of various elements lay typically 10% from the measured ones, and within 25% four times in five, though small ones can be far off."}, "notes": ["The gradients are for atoms at rest. Vzz is the tensor's principal value of largest size. A coupling is the size of eQVzz/h, for the isotope's tabulated quadrupole moment Q (Stone, IAEA, INDC(NDS)-0833, 2021). A site's number counts its element's sites in the structure's order.", "Spin–orbit coupling is left out, which can move the gradients at and beside Te. In our tests it moved some heavy elements' by next to nothing, and Bi's in Bi₂Se₃ by over half.", "The gradient at Pd is what is left of large parts that cancel. In our repeats of gradients over 0.3 × 10²¹ V/m² that passed our other checks, our DFT code's and VASP's sizes differed by over a quarter at 3 of 36 sites of Pd and 12 of 55 of Pt."], "caution": "Some of these results are doubtful; see the notes after them.", "structure": {"cell": {"a": 4.691, "c": 12.186}, "sites": [["Pd", "8g", 0, 0.5, 0.1223], ["Ag", "2a", 0, 0, 0], ["Ag", "4e", 0, 0, 0.2459], ["Te", "2b", 0, 0, 0.5]], "relaxed_in": "r²SCAN", "starting_structure": "a calculated one from the Alexandria database"}, "values": {"sites": {"Pd": {"Vzz_1e21_V_per_m2": 3.48, "asymmetry": 0.37, "Vzz_axis": "at right angles to c", "isotope": "105Pd", "quadrupole_coupling_size_MHz": 55.5, "highest_NQR_line_MHz": 16.2}, "Ag1": {"Vzz_1e21_V_per_m2": -3.12, "asymmetry": 0.0}, "Ag2": {"Vzz_1e21_V_per_m2": 1.34, "asymmetry": 0.0}, "Te": {"Vzz_1e21_V_per_m2": 2.79, "asymmetry": 0.0}}}, "ground_state": {"method": "r²SCAN", "program": "our DFT code", "energy_above_hull_meV_per_atom": 39, "magnetic_order": "none"}, "notes_on_the_results": {"notes": ["By Löwdin's projections, Pd's d orbitals hold 9.50 electrons, and dxy + dx²−y² − (dxz + dyz)/2 − dz² is +0.08, with z along the axis of Vzz. These counts move charge from anions to cations, so they compare only between sites with like neighbours, and to about 0.03 electron. A positive imbalance makes Vzz more positive, but uneven p orbitals, which aren't counted, often outweigh it.", "At Ag1, Ag2 and Te, a coarser mesh of k-points may change the gradient by up to a quarter, or by 0.04 × 10²¹ V/m² where it is small."]}, "run_times": {"this_property": ["Our DFT code, r²SCAN single point with electric field gradients (8 atoms, 3,087 k-points): 12 s on 16 vCPUs (AMD EPYC).", "Our DFT code, r²SCAN single point with electric field gradients (8 atoms, 1,600 k-points): 21 s on 4 vCPUs (AMD EPYC).", "Our DFT code, r²SCAN single point (8 atoms, 864 k-points): 25 s on 4 vCPUs (AMD EPYC).", "Together these used 6.3 vCPU-minutes."]}}